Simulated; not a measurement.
{"formula": "CuMnSbS4", "space_group": "Imma", "property": "lattice thermal conductivity", "of": {"temperature_K": 600}, "method": {"name": "the phonons' Boltzmann equation with three-phonon, four-phonon and isotope scattering but none by electrons or spins, and wave-like tunnelling between branches, on forces from r²SCAN", "program": "The DFT code, phono3py 4.13 and FourPhonon 1.3, with our own scripts for the force constants", "known_error": "In our test on six metals, against the lattice's part in published calculations that have the electrons' scattering, three came within 15% and three were about 2 to 4 times too high, and four carbides and nitrides that we checked for their high values were 4 to 9 times too high."}, "notes": ["The crystal is taken as perfectly ordered, and any mixing of its elements on one kind of site, as in a solid solution, would usually lower the conductivity, and greatly if their masses differ widely.", "The conductivity is a mean over directions, for the perfect lattice as it is at 0 K, whether or not that survives to this temperature.", "The force constants were fitted to the forces in 100 randomly displaced supercells, without the long-range forces of Born charges, which need a gap.", "The forces are those of the ferromagnetic state that was calculated, at 0 K. Heat that the spins carry is left out, and so is their scattering of phonons. That scattering would lower the lattice's part, above all where the spins are disordered.", "In r²SCAN the crystal has no gap, or one of under 0.1 eV. Heat that electrons carry, which is most of a good metal's, is left out, and so is their scattering of phonons. In our test, InAs, InSb and black phosphorus, whose calculated gaps are under 0.1 eV, came within 13% of their measured conductivities. Cu, TiC and θ-TaN came within 15% of the lattice's part in published calculations that have that scattering, but W was 4 times as high. Al was about 2 to 3.5 times as high as published even without it. TiN, HfN, TaC and NbC, which were checked for their high values, were 4 to 9 times as high as published lattice parts.", "The strongest bonds set the cubic forces' share, which says little of a loosely held atom.", "The carriers' medians are weighted by the heat that each mode carries, and that of the free path needn't be the product of the other two. These medians follow whichever modes still carry the heat, so more scattering can raise them.", "Branches are counted from the lowest at each wavevector.", "The phonons' mesh has 630 wavevectors, and a listed mode's share of the heat is that of all its equivalent wavevectors together. The modes nearest Γ also stand for the longer waves that the mesh misses, so their shares, and those of the lowest frequencies, depend on the mesh.", "Tunnelling between branches is in the conductivity, and is left out of the shares of the heat and of the medians.", "An element's sites are numbered in the order in which the structure lists them.", "The heat capacity and the diffusivity too are the vibrations' alone.", "The supercells' electrons are smeared by 0.2 eV, which weakens any anomaly that comes from the Fermi surface.", "Wavevectors q are in the reciprocal axes of the conventional cell.", "The values leave out spin–orbit coupling.", "The remaining notes are on the crystal's structure and ground state.", "Without a U, r²SCAN can turn an insulating sulfide or selenide with moments into a metal, as r²SCAN did GaV₄S₈ in our tests, though most such metals had no gap in HSE06 either.", "r²SCAN can give a metal moments that are too large, or that the real one lacks, and can choose the wrong order."], "caution": "Some of these results are doubtful; see the notes after them.", "values": {"conductivity_W_per_m_K": 1.9, "conductivity_by_axis_W_per_m_K": {"a": 1.9, "b": 2.1, "c": 1.8}, "isotopically_pure_conductivity_W_per_m_K": 1.9, "conductivity_in_100_nm_grains_W_per_m_K": 1.4, "conductivity_by_axis_within_one_100_nm_grain_W_per_m_K": {"a": 1.3, "b": 1.6, "c": 1.3}, "frequency_below_which_heat_is_carried_in_100_nm_grains_cm-1": {"50%": 49, "90%": 121}, "percent_of_heat_by_the_lowest_three_branches_in_100_nm_grains": 79, "lattice_thermal_diffusivity_mm2_per_s": 0.93, "isochoric_heat_capacity_MJ_per_m3_K": 2.07, "heat_carriers": {"median_free_path_nm": 37, "median_speed_km_per_s": 2.7, "median_lifetime_ps": 10.0, "percent_of_heat_capacity_that_carries_half_the_heat": 0.35}, "frequency_below_which_heat_is_carried_cm-1": {"50%": 40, "90%": 93}, "percent_of_heat_by_frequency_cm-1": {"0 to 20": 15, "20 to 40": 35, "40 to 60": 30, "60 to 80": 9, "80 to 100": 2, "100 to 120": 2, "120 to 140": 2, "140 to 160": 1, "over 160": 4}, "percent_of_heat_by_branch": {"1": 26, "2": 36, "3": 23, "4": 2, "5": 1, "6": 1, "7 to 42": 10}, "modes_that_carry_the_most_heat": [{"branch": 3, "at": "q = (1/9, 0, 0)", "equivalent_wavevectors": 2, "frequency_cm-1": 27, "speed_km_per_s": 5.0, "lifetime_ps": 43, "percent_of_heat": 4.6}, {"branch": 1, "at": "q = (0, 0, 1/5)", "equivalent_wavevectors": 2, "frequency_cm-1": 19, "speed_km_per_s": 2.9, "lifetime_ps": 83, "percent_of_heat": 4.0}, {"branch": 3, "at": "q = (0, 1/7, 0)", "equivalent_wavevectors": 2, "frequency_cm-1": 35, "speed_km_per_s": 5.3, "lifetime_ps": 19, "percent_of_heat": 3.3}, {"branch": 2, "at": "q = (0, 1/7, 0)", "equivalent_wavevectors": 2, "frequency_cm-1": 20, "speed_km_per_s": 3.0, "lifetime_ps": 59, "percent_of_heat": 3.2}, {"branch": 3, "at": "q = (1/9, 1/7, 1/5)", "equivalent_wavevectors": 8, "frequency_cm-1": 54, "speed_km_per_s": 4.7, "lifetime_ps": 7.8, "percent_of_heat": 2.9}, {"branch": 1, "at": "q = (1/9, 1/7, 0)", "equivalent_wavevectors": 4, "frequency_cm-1": 25, "speed_km_per_s": 3.0, "lifetime_ps": 33, "percent_of_heat": 2.9}, {"branch": 2, "at": "q = (1/9, 1/7, 1/5)", "equivalent_wavevectors": 8, "frequency_cm-1": 31, "speed_km_per_s": 2.9, "lifetime_ps": 19, "percent_of_heat": 2.7}, {"branch": 2, "at": "q = (1/9, 0, 1/5)", "equivalent_wavevectors": 4, "frequency_cm-1": 22, "speed_km_per_s": 2.6, "lifetime_ps": 42, "percent_of_heat": 2.7}], "heat_capacity_weighted_anharmonic_linewidth_percent_of_frequency": 8.0, "cubic_forces_at_classical_thermal_displacements_percent_of_harmonic": 30, "four_phonon_percent_of_heat_carrying_phonons_scattering": 12, "tunnelling_percent_of_conductivity": 15}, "structure": {"cell": {"a": 7.172, "b": 7.283, "c": 10.529}, "sites": [["Cu", "4e", 0, 0.25, 0.6414], ["Mn", "4c", 0.25, 0.25, 0.25], ["Sb", "4a", 0, 0, 0], ["S", "8h", 0, 0.0168, 0.2458], ["S", "8i", 0.2398, 0.25, 0.4941]], "relaxed_in": "r²SCAN", "starting_structure": "a calculated one from the Alexandria database"}, "ground_state": {"method": "r²SCAN", "program": "dft", "energy_above_hull_meV_per_atom": 43, "magnetic_order": "ferromagnetic"}, "notes_on_the_results": {"notes": ["Its phonons live so long that scattering by electrons, which is left out, may well dominate. So the conductivity may be several times too high, and fall too fast with temperature.", "The conductivity would be 12% higher without four-phonon scattering, and unchanged in the relaxation-time approximation.", "Our own correction for the longest sound waves, which phono3py's mesh samples poorly, gives 15% of the conductivity.", "The grains' walls are taken to scatter every phonon. The conductivity in grains includes 0.29 W/(m K) of tunnelling, which was calculated again with the walls' scattering added to the modes' widths. The values by axis within one grain include tunnelling.", "Tunnelling isn't calculated again for the mean values without four-phonon scattering and with one isotope of each element, but is held at 0.29 W/(m K).", "By the fitted force constants, the lowest optical mode at Γ is 68 cm⁻¹, moving the atoms mostly along a, with 83% of its kinetic energy on Sb and 12% on S; and the lowest mode of the waves that double the cell, at q = (1/2, 0, 1/2), is 48 cm⁻¹, with 49% of its kinetic energy on Sb, 26% on S (13% on S1 and 13% on S2) and 17% on Cu. A mode can be low because its atoms are heavy, so these shares needn't show which atom is held most loosely.", "At 600 K its phonons are strongly damped. Heat then also shifts their frequencies, which is left out, and can change the value by a third or more.", "A separate calculation of its harmonic spectrum, by frozen waves, found no imaginary mode at its own wavevectors."]}, "run_times": {"this_property": ["Drawing of randomly displaced supercells: 2 s on 4 vCPUs (AMD EPYC).", "r²SCAN single point, 104 runs (spin-polarised): from 26 s (42 atoms, 24 k-points) to 2.1 min (70 atoms, 24 k-points) on 16 vCPUs, summing to 1.8 h.", "phono3py and FourPhonon, phonon Boltzmann transport with three-phonon scattering and randomly sampled four-phonon processes, after a fit of force constants to given forces (14 atoms, 630 three-phonon q-points): 3.0 min on 16 vCPUs (AMD EPYC).", "Together these used 30 vCPU-hours."]}}